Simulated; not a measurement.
{"formula": "BaCuOsO5", "space_group": "C2/c", "property": "magnetic ground state among collinear orders", "method": {"name": "r²SCAN", "program": "dft", "known_error": "On oxides and halides that come out as metals without a U in our tests, it told rightly whether a magnet has a net moment or is an antiferromagnet in 25 of 44, and gave moments to 32 of 38 that have no magnetic order. Its competing phases and elements may have used any of our builds. Put on one zero, their energies agreed within 0.13 meV per atom in nine of ten, but about one magnetic run in fifty ended in another state."}, "notes": ["The moments are spins alone, and a site's is that within a sphere whose radius is about 0.4 of its atom's shortest bond.", "The values with spin–orbit coupling rest on a further run, with no atom moved and the spins started along c. All the others leave it out.", "r²SCAN binds monovalent Cu in oxides too weakly against divalent Cu and the metal, by about 0.1 eV for each Cu atom in our test against measurement. So it makes Cu₂O unstable against CuO and Cu, though the real one is stable.", "Without a U, r²SCAN can turn an insulating oxide or halide with moments into a metal.", "r²SCAN can give a metal moments that are too large, or that the real one lacks, and can choose the wrong order."], "caution": "Some of these results are doubtful; see the notes after them.", "values": {"magnetic_order": "antiferromagnetic", "kind_of_order_is_decided_in_this_method": false, "net_moment_μB_per_formula_unit": 0.0, "site_moments_μB": {"Os": [0.21, -0.21]}, "with_spin_orbit": {"sizes_of_spin_moments_μB": {"Os": 0.16}}, "without_it_on_the_same_k_points": {"sizes_of_spin_moments_μB": {"Os": 0.2}}, "list_of_orders": [{"order": "the ground state's order (spins opposed in all of the Os–Os pairs at 3.65 Å and none at 5.80 Å)", "energy_meV_per_magnetic_atom": -3.1}, {"order": "parallel spins (0.1 μB on Os)", "energy_meV_per_magnetic_atom": 0}]}, "structure": {"cell": {"a": 6.688, "b": 9.471, "c": 7.313, "beta": 109.33}, "sites": [["Ba", "4e", 0, 0.3391, 0.25], ["Cu", "4e", 0, 0.6891, 0.25], ["Os", "4a", 0, 0, 0], ["O", "4e", 0, 0.0521, 0.25], ["O", "8f", 0.089, 0.1837, 0.5879], ["O", "8f", 0.2138, 0.4367, 0.9303]], "relaxed_in": "r²SCAN", "starting_structure": "a calculated one from the Alexandria database"}, "ground_state": {"method": "r²SCAN", "program": "dft", "energy_above_hull_meV_per_atom": 42}, "notes_on_the_results": {"notes": ["By their coarse meshes of k-points, the list's energies can be several meV off.", "The magnetic order is undecided, since the lowest states are too close to rank with confidence. The values are for one of them. Spins are opposed in all of the Os–Os pairs at 3.66 Å. The spins form alternating (001) layers, 3.5 Å apart. The pairs that O bridges at over 140° are Os–O–Os at 3.66 Å (150°), all opposed.", "This is the lowest state found from nine collinear starts. The list's distances and energies, per Os, are from rougher runs with fewer k-points, on the structure relaxed from parallel spins. With the two compared states relaxed and with the full k-points, this state lies 2.3 meV per Os below the state without moments."]}}